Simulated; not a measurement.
{"property": "XPS core-level shifts at a defect", "host": "hafnon, HfSiO₄", "formula": "HfSiO4", "space_group": "I4_1/amd", "defect": "Si on a site of Hf next to a vacancy of O", "symbol": "Si_Hf–v_O(0)", "charge": 0, "series": ["Core-level shifts of the host's atoms around native defects in hafnon, HfSiO₄"], "method": "Every value is calculated by DFT, and not measured, in the plane-wave PAW program VASP 6.6.1. The cell has 180 sites, on a lattice from r²SCAN in our DFT code, with one mean-value k-point, a cutoff of 410 eV and the PAW files Hf_sv_GW, O and Si_GW. The start is the lowest state of this charge in an earlier search of many sites, shapes and spins, in r²SCAN and HSE06. Its relaxation is in the meta-GGA r²SCAN, as a closed shell. That state's bonds, charges and core levels are used to choose at most three atoms, within 5.5 Å of the defect. On that structure, r²SCAN, the screened hybrid HSE06 and the GGA PBEsol give each one's binding energy as the difference of two total energies (ΔSCF), without and with a whole core hole. Its electron leaves the cell, the valence electrons relax, and the atoms and the other core electrons are held. The hole has no spin, and there is no spin–orbit coupling. Such an energy holds a constant of the PAW file, so only its shift is given, from a reference in the same supercell. Our own code aligns each cell with the perfect one by its far atoms' core levels, and takes out the potential of a charged defect's images, as Kumagai and Oba's point charges (Phys. Rev. B 89, 195205) in the crystal's calculated static permittivity. Bader charges are from critic2, with the smooth valence density summed in the whole density's basins, so they can differ from all-electron ones. The warm-ups start from neutral atoms' density, which in a charged cell draws a harmless warning from VASP's mixer (BRMIX).", "definitions": "A positive shift is to a higher binding energy. It's that between two peaks of one sample, with one Fermi level, in the limit of few defects. A defect that moves the Fermi level also moves all the peaks together, which isn't counted. A charged defect's own potential is counted, with no screening by free carriers or by a nearby defect of the other sign. The initial-state part is from the Kohn–Sham core level in the ground state, and the screening part is the rest, which is negative where the electrons screen the hole better than at the reference. The final state is the one that an SCF with a closed shell reached, and there are no satellites, widths or intensities. Few atoms lie beside a dilute defect, so a shift doesn't show that its peak could be seen. A small v is a vacancy.", "lab_check": "This method missed its lab check, whose mark was a mean miss of 25%. On 36 shifts of a host's atom with one or two known bonds changed, r²SCAN's mean miss was 0.63 eV, or 56% of the measured shifts' mean size (59% in HSE06 and 52% in PBEsol). Of the 34 that were measured at 0.3 eV or more, it gave 33 the right sign and 1 almost no shift, but it gave the smaller shift of Si–H in silicon the wrong sign. All are lines of O, C, Si, Ge or As, so no metal's line was checked, and none was measured at a lone defect in a bulk crystal. They are of the same bond at a surface, at an interface or in a film, where its strain, screening and charge differ. Our shift was too large in 13 of the 14 where our defect was charged (mostly O–H), and too small in 15 of the 22 where it was neutral. On 6 shifts between two forms of a guest, mostly in heavily doped or implanted samples, r²SCAN's mean miss was 2.55 eV (89%), with every sign right. Most of that miss is from two shifts in SiO₂ between forms of opposite charge, which it made about 2.5 times too large.", "known_error": "In our tests in r²SCAN, a cell about twice as large moved 35 shifts at 16 charged defects by a mean 0.02 eV (1.5% of their mean size) and at most 0.08, and 12 shifts at 6 neutral ones by a mean 0.04 eV (6%) and at most 0.15, at a deep defect in silicon. A cutoff of 600 eV with harder PAW files for the light elements moved 20 shifts by a mean 0.01 eV (0.7%). Like atoms' core levels in the perfect cells differ by up to 0.04 eV, and mostly by under 0.01, so a shift of under 0.1 eV means little. Searching 61 defects again, with three times the random moves, found a lower state at 7 of their 183 stable charges (4%).", "notes": ["In our tests on a few gas molecules, the frozen core of this PAW file for Si made Si 2p shifts about 10% larger than all-electron ΔSCF's in PySCF with bonds to F or Cl, and about 20% with bonds to O.", "In our tests on a few gas molecules, this PAW file for Hf, with its frozen core, made Hf 4f shifts from the HfO₂ molecule's line about 0.3 eV (19%) larger than all-electron ΔSCF's in PySCF."], "lines": [{"line": "Si 2p", "atom": "Si1", "which": "part of the defect itself, on no site of Si's own or sharing one", "neighbours_in_r²SCAN": "5 O at 1.71 to 1.92 Å and 1 Si at 2.54 Å", "Bader_charge_in_r²SCAN_e": 3.18, "against": "the line of Si in the perfect crystal", "shift_eV": {"r²SCAN": 2.08, "HSE06": 2.25, "PBEsol": 1.89}, "agreement_between_methods": "The three methods agree on the sign. They span 0.36 eV, or 17% of their mean size.", "parts_in_r²SCAN_eV": {"initial_state": 2.7, "screening": -0.62}, "alignment_and_images_included_in_r²SCAN_eV": -0.09, "reference_sites_in_r²SCAN": [{"neighbours": "4 O at 1.62 Å", "Bader_charge_e": 3.19}]}, {"line": "O 1s", "atom": "O3", "which": "the O whose bonds the defect changes most, or one of several such, which is on or near a site of its own, 1.7 Å from the nearest part of the defect", "neighbours_in_r²SCAN": "2 Si at 1.67 to 1.71 Å and 1 Hf at 2.19 Å", "Bader_charge_in_r²SCAN_e": -1.59, "against": "the line of O in the perfect crystal", "shift_eV": {"r²SCAN": 1.49, "HSE06": 1.5, "PBEsol": 1.4}, "agreement_between_methods": "The three methods agree on the sign. They span 0.10 eV, or 7% of their mean size.", "parts_in_r²SCAN_eV": {"initial_state": 1.14, "screening": 0.35}, "alignment_and_images_included_in_r²SCAN_eV": -0.09, "reference_sites_in_r²SCAN": [{"neighbours": "1 Si at 1.62 Å and 2 Hf at 2.12 to 2.26 Å", "Bader_charge_e": -1.48}]}, {"line": "Hf 4f", "atom": "Hf8", "which": "the Hf whose bonds the defect changes most, or one of several such, which is on or near a site of its own, 2.2 Å from the nearest part of the defect", "neighbours_in_r²SCAN": "7 O at 2.10 to 2.30 Å", "Bader_charge_in_r²SCAN_e": 2.62, "against": "the line of Hf in the perfect crystal", "shift_eV": {"r²SCAN": -0.43, "HSE06": -0.43, "PBEsol": -0.37}, "agreement_between_methods": "The three methods agree on the sign. They span 0.06 eV, or 15% of their mean size.", "parts_in_r²SCAN_eV": {"initial_state": -0.05, "screening": -0.38}, "alignment_and_images_included_in_r²SCAN_eV": -0.09, "reference_sites_in_r²SCAN": [{"neighbours": "8 O at 2.12 to 2.26 Å", "Bader_charge_e": 2.74}]}], "structure_in_r²SCAN": {"shape": "One Si lies 0.70 Å from an 8-fold site of Hf, with 5 O at 1.71 to 1.92 Å and 1 Si at 2.54 Å. A 3-fold site of O is empty, 2.66 Å from the Si.", "largest_force_eV_per_Å": 0.03, "triplet_above_the_closed_shell_at_this_structure_and_k_point_eV": 2.72, "nearest_and_most_shifted_atoms": {"columns": "atom, x, y and z (Å from the defect's middle), Bader charge (e), and initial-state shift (eV; Hf 4f, O 1s and Si 2p) from its own site in the perfect crystal, or for one of the defect's own atoms from its reference", "rows": ["Si1 -1.231 0.001 -0.500 +3.18 +2.70", "Si2 2.271 -0.001 1.453 +1.90 -0.93", "O3 -2.100 0.001 -1.973 -1.59 +1.14", "O4 -2.734 0.000 0.387 -1.58 +0.98", "O5 -0.956 -1.745 -0.387 -1.59 +0.74", "O6 -0.953 1.747 -0.388 -1.59 +0.74", "O7 0.250 0.001 -1.722 -1.57 +0.75", "Hf8 2.471 0.004 -1.357 +2.62 -0.05", "O9 3.671 0.001 0.507 -1.47 -0.32", "Si10 -0.788 0.003 -2.998 +3.18 +0.62", "O11 2.432 1.201 2.641 -1.46 -0.40", "O12 2.434 -1.203 2.647 -1.46 -0.37", "O13 2.430 -2.058 -0.980 -1.48 +0.03", "O14 2.427 2.067 -0.986 -1.48 +0.03", "O15 -0.836 -1.299 2.163 -1.48 -0.89", "O16 -0.842 1.300 2.163 -1.48 -0.89"]}, "primitive_cell_Å": ["3.2906 3.2906 2.9854", "-3.2906 -3.2906 2.9854", "3.2906 -3.2906 -2.9854"], "supercell_matrix": [[3, 1, 1], [-1, 0, 2], [-2, -3, -2]], "nearest_image_Å": 13.7}, "run_times": ["r²SCAN relaxation in VASP, with core levels and a triplet's single point (179 atoms): 2,498 s on 16 vCPUs (AMD EPYC).", "r²SCAN relaxation of the perfect cell in VASP, with core levels (180 atoms): 632 s on 16 vCPUs (AMD EPYC).", "r²SCAN single point in VASP, and its Bader charges in critic2, 2 runs (179 to 180 atoms): 367 to 389 s each on 16 vCPUs (Intel Xeon).", "r²SCAN single points without a core hole and with each, in VASP, from a semilocal warm-up, 4 runs (179 to 180 atoms): 908 to 1,366 s each on 16 vCPUs (AMD EPYC, Intel Xeon).", "HSE06 single point without a core hole, in VASP, from a semilocal warm-up, 2 runs (179 to 180 atoms): 2,858 to 3,036 s each on 16 vCPUs (AMD EPYC).", "HSE06 single point with a core hole, in VASP, from a semilocal warm-up, 6 runs (179 to 180 atoms): 2,060 to 2,689 s each on 16 vCPUs (AMD EPYC).", "PBEsol single points without a core hole and with each, in VASP, from a semilocal warm-up, 4 runs (179 to 180 atoms): 298 to 957 s each on 16 vCPUs (AMD EPYC).", "PBEsol single point without a core hole, in VASP, from a semilocal warm-up (180 atoms): 259 s on 16 vCPUs (AMD EPYC)."]}